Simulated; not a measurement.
{"formula": "NdNiAl", "space_group": "P-62m", "property": "optical response and colour of a metal", "method": {"name": "r²SCAN", "program": "our DFT code", "known_error": "In our tests on 21 metals, its reflectance near 633 nm missed the measured one by 4 percentage points in the median, but by 19 to 28 in copper, TiN and AuAl₂, and in an earlier test by 38 in VN."}, "notes": ["The spectrum is that of independent particles, without local fields or spin–orbit coupling. The free electrons' damping isn't calculated, but taken as 0.1 eV. The transitions between bands are smeared by 0.1 eV, and their lifetimes, which would smooth peaks and dips, are left out.", "A reflectance is a flat surface's at normal incidence, and the colour is that of its mirror reflection in daylight. They and ε are means over polarisations. The film is free-standing and has that mean ε, and the sunlight is AM1.5G. The sphere is far smaller than the wavelength, and a value for a range is a mean over photon energy.", "The 4f electrons of Nd are held in the core, so every transition from or to them is missing.", "The lowest plasmon is taken as the first energy at which ε₁ rises through zero with an ε₂ under 2, or under 5 if that zero is sharp. The strongest peak of energy loss can lie far higher. Over 8 eV ε₁ often grazes zero, so the plasmon can be many eV wide, and another zero could have counted. Its energy hasn't been tested against measurement.", "The remaining notes are on the crystal's structure and ground state.", "A real form can lie above another if it is made at high pressure or temperature. DFT can also misrank two forms, as r²SCAN puts rutile above anatase, and hcp Co above bcc.", "Nd is calculated as trivalent, with its 4f electrons held in the core, so their moment and levels are left out. Its PAW file is pslibrary's, regenerated with an added f projector that was set by agreement with VASP."], "caution": "The crystal's structure or ground state is in some doubt; see the notes after the results.", "values": {"unscreened_plasma_energy_of_free_electrons_eV": 3.13, "least_unscreened_plasma_energy_over_polarisations_eV": 2.51, "polarisation_of_plasmon_and_onset": "along c", "lowest_plasmon_eV": 14.02, "interband_onset_eV": null, "reflectance_percent": {"450 nm": 55, "550 nm": 57, "633 nm": 55, "650 nm": 55}, "permittivity_at_633_nm": {"ε1": 1.5, "ε2": 23}, "interband_ε2": {"0.5 eV": 75, "0.75 eV": 53, "1 eV": 43, "1.25 eV": 27, "1.5 eV": 19, "2 eV": 23, "3 eV": 14, "5 eV": 7.5}, "colour_CIELAB": {"L*": 80, "a*": -2, "b*": 2, "C*": 3}, "sunlight_absorbed_by_an_opaque_piece_percent": 41, "daylight_through_a_10_nm_film_percent": 20, "width_of_hyperbolic_range_eV": 0.0, "absorption_of_a_small_sphere_in_water_um2_per_um3": {"400 to 700 nm": 14, "700 to 1350 nm": 5.5}, "mean_interband_ε2_from_800_to_2500_nm": 42}, "structure": {"cell": {"a": 7.017, "c": 4.065}, "sites": [["Nd", "3f", 0.4202, 0, 0], ["Ni", "1a", 0, 0, 0], ["Ni", "2d", "1/3", "2/3", 0.5], ["Al", "3g", 0.7745, 0, 0.5]], "relaxed_in": "r²SCAN", "starting_structure": "a calculated one from the Materials Project"}, "ground_state": {"method": "r²SCAN", "program": "our DFT code", "energy_above_hull_meV_per_atom": 7, "magnetic_order_without_4f_moments": "none"}, "notes_on_the_results": {"notes": ["The free electrons' plasma energy is 3.13 eV (2.5 across c and 4.1 along c). The plasmon is given for light polarised along c, where the crystal conducts best. That polarisation's ε₁ first rises through zero at 1.36 eV, but with an ε₂ of 17 that is too damped to count as a plasmon. The lowest zero that is sharp, or has little loss, is the plasmon at 14.02 eV.", "Up to 8 eV, the mean ε₂ of the transitions between bands has a local peak of 24 at 1.9 eV. For light polarised along c, the ε₂ of the transitions between bands is already over 1 at 0.3 eV, the lowest energy that is looked at, so no onset is given. A clear window, in which it stays under 1 just above the plasmon, is looked for only where the plasmon lies under 5 eV.", "At 633 nm, by axis, ε is 3.3 + 21i across c and −2.1 + 27i along c. Depending on the polarisation, it reflects 53% across c and 60% along c, a contrast of 7 points.", "The absorption of a small sphere of it in water has no strong, clear peak between 0.5 and 5 eV, but rises to 73 μm² per μm³ by 5 eV. The sphere's plasmon needs ε₁ near −3.5 and a small ε₂.", "From 1.36 eV to 1.66 eV, ε₁ is negative for one polarisation and positive for another, and that is the widest of several such stretches. But to count as hyperbolic it has to be larger in size than ε₂ in both, and no such range is 0.05 eV wide. Within that stretch it comes nearest at 1.48 eV, where ε is −7.4 + 22i across c and 5.3 + 14i along c.", "The remaining notes are on the crystal's structure and ground state.", "The crystal lies 7 meV per atom above another structure of this formula, one built by analogy with a form of LaNiAl, in space group Pnma."]}, "run_times": {"this_property": ["Our DFT code, r²SCAN single point with independent-particle optics (9 atoms, 396 k-points, 81 empty bands): 14 min on 4 vCPUs (AMD EPYC)."]}}